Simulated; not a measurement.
{"formula": "Ba2Ni3O8", "space_group": "C2/m", "property": "lattice thermal conductivity", "of": {"temperature_K": 300}, "method": {"name": "the phonons' Boltzmann equation with three-phonon, four-phonon and isotope scattering, and wave-like tunnelling between branches, on forces from r²SCAN+U", "program": "The DFT code, phono3py 4.13 and FourPhonon 1.3, with our own scripts for the force constants", "known_error": "In our test of r²SCAN near 300 K on 44 crystals that are bonded in three dimensions, it lay typically 13% above single crystals' measured values and 50% above polycrystals', and one in ten was off by a factor of 2."}, "notes": ["The crystal is taken as perfectly ordered, and any mixing of its elements on one kind of site, as in a solid solution, would usually lower the conductivity, and greatly if their masses differ widely.", "The conductivity is a mean over directions, for the perfect lattice as it is at 0 K, whether or not that survives to this temperature.", "The force constants were fitted to the forces in 108 randomly displaced supercells, with Born charges found by perturbation theory with r²SCAN+U.", "The strongest bonds set the cubic forces' share, which says little of a loosely held atom.", "The carriers' medians are weighted by the heat that each mode carries, and that of the free path needn't be the product of the other two. These medians follow whichever modes still carry the heat, so more scattering can raise them.", "Branches are counted from the lowest at each wavevector.", "The phonons' mesh has 810 wavevectors, and a listed mode's share of the heat is that of all its equivalent wavevectors together. The modes nearest Γ also stand for the longer waves that the mesh misses, so their shares, and those of the lowest frequencies, depend on the mesh.", "Tunnelling between branches is in the conductivity, and is left out of the shares of the heat and of the medians.", "The grains' walls are taken to scatter every phonon. The values by axis within one grain have the bulk crystal's tunnelling.", "An element's sites are numbered in the order in which the structure lists them.", "Wavevectors q are in the reciprocal axes of the conventional cell.", "The remaining notes are on the crystal's structure and ground state.", "In a compound of low-spin Fe, Co or Ni without moments, the gap in r²SCAN+U can be too wide as well as too narrow."], "values": {"conductivity_W_per_m_K": 9.0, "conductivity_by_axis_W_per_m_K": {"a": 6.9, "b": 8.8, "c": 11}, "principal_conductivities_W_per_m_K": [6.9, 8.8, 11], "isotopically_pure_conductivity_W_per_m_K": 9.2, "conductivity_in_100_nm_grains_W_per_m_K": 5.8, "conductivity_by_axis_within_one_100_nm_grain_W_per_m_K": {"a": 4.2, "b": 5.9, "c": 7.2}, "frequency_below_which_heat_is_carried_in_100_nm_grains_cm-1": {"50%": 88, "90%": 299}, "percent_of_heat_by_the_lowest_three_branches_in_100_nm_grains": 55, "lattice_thermal_diffusivity_mm2_per_s": 3.8, "isochoric_heat_capacity_MJ_per_m3_K": 2.38, "heat_carriers": {"median_free_path_nm": 44, "median_speed_km_per_s": 2.8, "median_lifetime_ps": 15, "percent_of_heat_capacity_that_carries_half_the_heat": 1.2}, "frequency_below_which_heat_is_carried_cm-1": {"50%": 65, "90%": 251}, "percent_of_heat_by_frequency_cm-1": {"0 to 50": 36, "50 to 100": 35, "100 to 150": 8, "150 to 200": 5, "200 to 250": 5, "250 to 300": 4, "300 to 350": 2, "over 350": 4}, "percent_of_heat_by_branch": {"1": 19, "2": 25, "3": 25, "4": 3, "5": 1, "6": 1, "7 to 39": 25}, "modes_that_carry_the_most_heat": [{"branch": 3, "at": "q = (0, 1/9, 0)", "equivalent_wavevectors": 2, "frequency_cm-1": 35, "speed_km_per_s": 5.2, "lifetime_ps": 76, "percent_of_heat": 2.5}, {"branch": 3, "at": "q = (0, 1/9, 1/9)", "equivalent_wavevectors": 4, "frequency_cm-1": 57, "speed_km_per_s": 5.2, "lifetime_ps": 36, "percent_of_heat": 2.1}, {"branch": 3, "at": "q = (1/5, 1/9, 0)", "equivalent_wavevectors": 4, "frequency_cm-1": 44, "speed_km_per_s": 5.2, "lifetime_ps": 36, "percent_of_heat": 1.9}, {"branch": 3, "at": "q = (0, 0, 1/9)", "equivalent_wavevectors": 2, "frequency_cm-1": 45, "speed_km_per_s": 5.4, "lifetime_ps": 44, "percent_of_heat": 1.8}, {"branch": 3, "at": "q = (1/5, 0, 0)", "equivalent_wavevectors": 2, "frequency_cm-1": 35, "speed_km_per_s": 6.1, "lifetime_ps": 45, "percent_of_heat": 1.7}, {"branch": 3, "at": "q = (1/5, 1/9, −1/9)", "equivalent_wavevectors": 4, "frequency_cm-1": 55, "speed_km_per_s": 5.1, "lifetime_ps": 30, "percent_of_heat": 1.7}, {"branch": 2, "at": "q = (1/5, 1/9, 0)", "equivalent_wavevectors": 4, "frequency_cm-1": 28, "speed_km_per_s": 3.1, "lifetime_ps": 78, "percent_of_heat": 1.5}, {"branch": 3, "at": "q = (1/5, 0, −1/9)", "equivalent_wavevectors": 2, "frequency_cm-1": 47, "speed_km_per_s": 5.5, "lifetime_ps": 36, "percent_of_heat": 1.5}], "heat_capacity_weighted_anharmonic_linewidth_percent_of_frequency": 0.93, "cubic_forces_at_classical_thermal_displacements_percent_of_harmonic": 14, "four_phonon_percent_of_heat_carrying_phonons_scattering": 3, "tunnelling_percent_of_conductivity": 2}, "structure": {"cell": {"a": 12.28, "b": 5.832, "c": 5.016, "beta": 108.85}, "sites": [["Ba", "4i", 0.2802, 0, 0.8191], ["Ni", "2a", 0, 0, 0], ["Ni", "4h", 0, 0.2501, 0.5], ["O", "4i", 0.0833, 0, 0.3925], ["O", "4i", 0.4099, 0, 0.5285], ["O", "8j", 0.0841, 0.2208, 0.8802]], "relaxed_in": "r²SCAN+U (U = 2.4 eV on Ni)", "starting_structure": "a guess, made by putting other elements into a known structure and scaling its cell"}, "ground_state": {"method": "r²SCAN+U", "program": "dft", "energy_above_hull_meV_per_atom": 184, "magnetic_order": "none"}, "notes_on_the_results": {"notes": ["The direction of the lowest principal value lies 4° from a.", "The conductivity would be 3% higher without four-phonon scattering, and unchanged in the relaxation-time approximation.", "Our own correction for the longest sound waves, which phono3py's mesh samples poorly, gives 12% of the conductivity.", "Tunnelling isn't calculated again for the mean values without four-phonon scattering, with one isotope of each element and in grains, but is held at 0.22 W/(m K).", "By the fitted force constants, the lowest optical mode at Γ is 108 cm⁻¹, with 98% of its kinetic energy on Ba; and the lowest mode of the waves that double the cell, at the zone-boundary point q = (1, 0, 0), is 52 cm⁻¹, moving the atoms mostly along b, with 51% of its kinetic energy on Ni (36% on Ni2 and 15% on Ni1), 36% on O (14% on O3 and 11% on O2) and 13% on Ba.", "A separate calculation of its harmonic spectrum, by frozen waves, found no imaginary mode at its own wavevectors."]}, "run_times": {"this_property": ["Drawing of randomly displaced supercells: 2 s on 4 vCPUs (AMD EPYC).", "r²SCAN+U single point, 108 runs: from 9 s (39 atoms, 16 k-points) to 39 s (65 atoms, 3×3×3 k-mesh) on 16 vCPUs (AMD EPYC), summing to 32 min.", "r²SCAN+U single point, 4 runs (39 atoms, 12 k-points): 32 to 34 s each on 4 vCPUs (AMD EPYC), summing to 2.2 min.", "r²SCAN+U DFPT permittivity and Born charges with their ground state (13 atoms, 144 k-points, 288-point k-mesh for the field's response in a reduced basis): 4.1 min on 16 vCPUs (AMD EPYC).", "phono3py and FourPhonon, phonon Boltzmann transport with three-phonon scattering and randomly sampled four-phonon processes, after a fit of force constants to given forces (13 atoms, 810 three-phonon q-points): 6.6 min on 16 vCPUs (Intel Xeon).", "Together these used 12 vCPU-hours."]}}